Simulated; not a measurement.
{"title": "NH₃(g) → NH₂* + H*, at two bonded surface atoms (bare Ga and bare Sb) on GaSb(110)", "sort": "dissociative adsorption", "process": "epitaxy on GaSb from the vapour, or its doping, pretreatment or contamination", "equation": "NH₃(g) → NH₂* + H*", "surface": "GaSb(110): unreconstructed, and the face of cleavage rather than the usual one of growth. It is clean. The site is two bonded surface atoms (Ga and Sb), which are bare. In the equation, * marks a group on the surface.", "molecules": ["ammonia"], "series": [{"series": "dissociative adsorption, as the reaction changes (crystal: GaSb; face: (110); cover of the other sites: none; at two bonded surface atoms (bare Ga and bare Sb))", "what_changes": "the reaction", "here": "NH₃(g) → NH₂* + H*"}, {"series": "dissociative adsorption, as the crystal changes (reaction: NH₃(g) → NH₂* + H*; face: (110); cover of the other sites: none; site: two bonded surface atoms)", "what_changes": "the crystal", "here": "GaSb, at two bonded surface atoms (bare Ga and bare Sb)"}], "method": {"slab": "The slab has 5 atomic layers, and was built at the bulk's r²SCAN+rVV10 lattice constants. Its lowest layer is held, as is the underside's ending of H. The top's reconstruction and cover were chosen, and weren't tested against others. For this record DFT relaxed all but the 24 held atoms of the slab's 72 (Ga₃₀Sb₃₀H₁₂), in a periodic cell of 12.95 by 12.21 Å at 90° (1.58 nm²) that is 25 Å high.", "dft": "Plane-wave PAW DFT in our DFT code, with a cutoff of 510 eV (around which the plane waves fade out), a 2×2 mesh of k-points shifted from Γ by 0.5 and 0.5 of a step, Gaussian smearing of 0.02 eV and a dipole correction. Each gas is one molecule in a box, at the same cutoff. Structures were converged on r²SCAN+rVV10's own forces, to 0.03 eV/Å unless a doubt says otherwise, by our optimiser, in which a learned potential only chooses the next point. Each energy is then a single point with a search for lower electronic states, magnetic ones included. The values in HSE06-D3(BJ), rev-vdW-DF2, RPBE and ωB97M-V are such single points on r²SCAN+rVV10's structures, and not those methods' own minima or saddles. RPBE has no dispersion term, so can put a state that dispersion binds, as it does a large adsorbed molecule, far too high.", "search": "Paths were searched with the potential PET-MAD (PET-MAD-S 1.6, learned from r²SCAN without spin), with D3(BJ) added. From 2 choices of reacting atoms it relaxed 96 poses with the bonds half made, tried to climb from 14 of them to saddles, and drove the bonds from 10 other starts, and found 5 paths, repeats included. The choices were of these sorts: NH₂ goes to the Ga atom and H to the Sb atom; NH₂ goes to the Sb atom and H to the Ga atom. One of the lowest paths was then tried in DFT. Each saddle has a negative curvature in DFT, and was followed down on both sides. A lower path, or another reaction altogether, may exist. Any barrier between the gas and the path's start wasn't searched for in DFT.", "zero_point_terms": "They are harmonic, from the vibrations of 10 atoms at and around the reacting bonds, with all the others held. Each is for r²SCAN+rVV10's own states, and needn't suit a method whose value is between others.", "warnings": "The optimiser's points go through the program's interface for dynamics, which can warn of a trajectory's energy whenever the search jumps to an unrelated structure. A real change of electronic state at a given structure shows against its single point, and is then listed as a doubt."}, "known_errors": ["This sort of step missed our check against measurements. Against 3 measured activation energies of hydrides' and HCl's sticking on Si(001) and Ge(001), with zero-point terms added and the lowest of our mechanisms for each, r²SCAN+rVV10 was off by 0.33 eV on average (98% of their mean size), and too low in each. On the same structures the error was 0.26 eV (77%) in HSE06-D3(BJ), 0.21 eV (62%) in rev-vdW-DF2, 0.19 eV (57%) in RPBE. An apparent activation energy of sticking is only a rough measure of the saddle's energy from the gas.", "In 94 random steps of this kind, a second search with two to four times the tries found a path more than 0.1 eV lower, or one with no barrier, in 6, where barriers averaged 1.0 eV. Six slower ones hadn't ended, and neither search can find a mechanism that wasn't among its routes.", "On our structures, mostly of non-metals, VASP's single points repeated 133 of r²SCAN+rVV10's barriers to 0.008 eV on average (1% of their mean size), and 159 reaction energies to 0.012 eV (1%). A finer k-mesh moved such values by under 0.01 eV on average (under 1%), and by 0.17 eV at most.", "Energies are electronic ones, extrapolated to no smearing, with no zero-point, thermal or entropy terms and no spin–orbit coupling. They hold for this slab and coverage, and the slab's size wasn't varied for this case."], "reacting_bonds": {"site_and_mechanism": "NH₂ goes to the Ga atom and H to the Sb atom", "bonds_to_form": ["N73–Ga8", "H74–Sb4"], "bonds_to_break": ["N73–H74"]}, "outcome": "One saddle was found on the path.", "values": [{"quantity": "barrier", "definition": "The energy of the saddle less that of the path's start.", "eV": {"r²SCAN+rVV10": 2.13, "HSE06-D3(BJ)": 2.22, "rev-vdW-DF2": 2.0, "RPBE": 2.01, "ωB97M-V": 2.29}, "agreement": "The slab's 4 methods with dispersion span 0.29 eV, or 14% of r²SCAN+rVV10's value.", "zero_point_term_to_add_eV": {"r²SCAN+rVV10": -0.25}}, {"quantity": "saddle's energy from the gas", "definition": "The energy of the saddle less that of the reactants apart. It's negative where the saddle lies below the gas's level.", "eV": {"r²SCAN+rVV10": 0.91, "HSE06-D3(BJ)": 0.98, "rev-vdW-DF2": 0.97, "RPBE": 1.38, "ωB97M-V": 1.05}, "agreement": "The slab's 4 methods with dispersion agree on the sign, and span 0.14 eV, or 15% of r²SCAN+rVV10's value. RPBE, without dispersion, has the same sign as r²SCAN+rVV10.", "zero_point_term_to_add_eV": {"r²SCAN+rVV10": -0.13}}, {"quantity": "reverse barrier", "definition": "The energy of the saddle less that of the path's end.", "eV": {"r²SCAN+rVV10": 0.65, "HSE06-D3(BJ)": 0.68, "rev-vdW-DF2": 0.6, "RPBE": 0.58, "ωB97M-V": 0.83}, "agreement": "The slab's 4 methods with dispersion span 0.23 eV, or 35% of r²SCAN+rVV10's value.", "zero_point_term_to_add_eV": {"r²SCAN+rVV10": -0.04}}, {"quantity": "adsorption energy", "definition": "The energy of the path's start less that of the reactants apart. It's negative where the gas binds, before it reacts. Only places near the reacting sites were searched.", "eV": {"r²SCAN+rVV10": -1.22, "HSE06-D3(BJ)": -1.24, "rev-vdW-DF2": -1.02, "RPBE": -0.63, "ωB97M-V": -1.23}, "agreement": "The slab's 4 methods with dispersion agree on the sign, and span 0.22 eV, or 18% of r²SCAN+rVV10's value. RPBE, without dispersion, has the same sign as r²SCAN+rVV10.", "zero_point_term_to_add_eV": {"r²SCAN+rVV10": 0.12}}, {"quantity": "reaction energy", "definition": "The energy of the path's end less that of the reactants apart. It's negative where the step releases energy. The product is the minimum in which this path ends, and may not be the lowest.", "eV": {"r²SCAN+rVV10": 0.26, "HSE06-D3(BJ)": 0.3, "rev-vdW-DF2": 0.38, "RPBE": 0.8, "ωB97M-V": 0.23}, "agreement": "The slab's 4 methods with dispersion agree on the sign, and span 0.15 eV, or 58% of r²SCAN+rVV10's value. RPBE, without dispersion, has the same sign as r²SCAN+rVV10.", "zero_point_term_to_add_eV": {"r²SCAN+rVV10": -0.08}}, {"quantity": "reaction energy to the lowest product found", "definition": "The same equation's energy, to the lowest product of a separate search over sites and conformers, which a learned potential proposed and DFT relaxed. No path to that product was calculated. This case's series take this value. Its route or site, before it relaxed: NH₂ goes to the Ga atom and H to the Sb atom. In it Sb4 is bonded to H74, Ga7, Ga16 and Ga8; Ga8 is bonded to N73, Sb5, Sb20 and Sb4; N73 is bonded to H75, H76 and Ga8; H74 is bonded to Sb4.", "eV": {"r²SCAN+rVV10": 0.0, "HSE06-D3(BJ)": 0.01, "rev-vdW-DF2": 0.15, "RPBE": 0.53, "ωB97M-V": -0.04}, "agreement": "The slab's 4 methods with dispersion disagree on the sign, and span 0.19 eV."}], "rate_constants": {"about": "log₁₀ of rates in s⁻¹ over one saddle at one site, by harmonic transition-state theory. Each takes its method's energies, and r²SCAN+rVV10's quantum vibrations of the atoms that the zero-point terms cover, with those under 50 cm⁻¹ raised to that. The spread is that of the methods with dispersion. It isn't the whole error, since tunnelling, other paths, anharmonic motion and the other atoms' entropy are left out. None is given where a barrier is too low for the theory, or from a molecule that the method binds by under 3kT. They haven't been checked against measurements, and aren't rates of growth or etching.", "tables": [{"of": "From the gas over the saddle. It's for a free site and an ideal gas at 1 Torr, and holds while adsorbed molecules mostly desorb again. None is given where they would mostly fill the site.", "rates": [{"celsius": 400, "log10_per_second": {"r²SCAN+rVV10": -3.1, "HSE06-D3(BJ)": -3.7, "rev-vdW-DF2": -3.6, "RPBE": -6.7, "ωB97M-V": -4.2}, "spread_in_decades": 1.1}, {"celsius": 550, "log10_per_second": {"r²SCAN+rVV10": -2.0, "HSE06-D3(BJ)": -2.4, "rev-vdW-DF2": -2.3, "RPBE": -4.8, "ωB97M-V": -2.8}, "spread_in_decades": 0.8}, {"celsius": 700, "log10_per_second": {"r²SCAN+rVV10": -1.1, "HSE06-D3(BJ)": -1.5, "rev-vdW-DF2": -1.4, "RPBE": -3.5, "ωB97M-V": -1.8}, "spread_in_decades": 0.7}]}, {"of": "From the path's start over the saddle. The molecule can desorb instead, so this doesn't rank gases by how readily they react.", "rates": [{"celsius": 400, "log10_per_second": {"r²SCAN+rVV10": -1.0, "HSE06-D3(BJ)": -1.7, "rev-vdW-DF2": 0.0, "RPBE": -0.1, "ωB97M-V": -2.1}, "spread_in_decades": 2.1}, {"celsius": 550, "log10_per_second": {"r²SCAN+rVV10": 1.7, "HSE06-D3(BJ)": 1.1, "rev-vdW-DF2": 2.5, "RPBE": 2.4, "ωB97M-V": 0.7}, "spread_in_decades": 1.8}, {"celsius": 700, "log10_per_second": {"r²SCAN+rVV10": 3.6, "HSE06-D3(BJ)": 3.1, "rev-vdW-DF2": 4.2, "RPBE": 4.2, "ωB97M-V": 2.8}, "spread_in_decades": 1.4}]}, {"of": "Backwards from the path's end over the saddle.", "rates": [{"celsius": 400, "log10_per_second": {"r²SCAN+rVV10": 8.0, "HSE06-D3(BJ)": 7.8, "rev-vdW-DF2": 8.4, "RPBE": 8.5, "ωB97M-V": 6.7}, "spread_in_decades": 1.7}, {"celsius": 550, "log10_per_second": {"r²SCAN+rVV10": 8.8, "HSE06-D3(BJ)": 8.7, "rev-vdW-DF2": 9.2, "RPBE": 9.3, "ωB97M-V": 7.8}, "spread_in_decades": 1.4}, {"celsius": 700, "log10_per_second": {"r²SCAN+rVV10": 9.4, "HSE06-D3(BJ)": 9.3, "rev-vdW-DF2": 9.7, "RPBE": 9.8, "ωB97M-V": 8.5}, "spread_in_decades": 1.2}]}]}, "states": {"about": "All of these are r²SCAN+rVV10's, unless a key names another method. An atom's number is its place in the cell, and a bonded neighbour is any atom within about 1.3 times the sum of the covalent radii, which at a saddle can be a mere contact. Energies count from the surface before the step, with any arriving gas far away. An imaginary wavenumber is from DFT's curvature along a direction that the optimiser's model gave, so its size is a lower limit. Stiff vibrations are the harmonic ones above 1300 cm⁻¹, of the atoms around the reacting bonds alone. A slab's gap and edges are those of the whole thin slab at its k-points, surface states and underside included, so they aren't the material's own. Those points omit Γ, so they can overstate even the slab's gap, and serve only to compare states. Where a molecule has no bound empty level, its LUMO is a state of its box. The dipole is the whole cell's, and is positive where its positive end is on top.", "in_order": [{"state": "the surface before the step", "is": "a minimum", "bonded_neighbours_Å": {"Sb4": "Ga7 2.63, Ga8 2.63, Ga16 2.67", "Ga8": "Sb20 2.61, Sb5 2.63, Sb4 2.63"}, "bader_charges_e": {"Sb4": -0.29, "Ga8": 0.33}, "gap_eV": {"r²SCAN+rVV10": 1.35, "HSE06-D3(BJ)": 1.69}, "band_edges_from_the_vacuum_eV": {"r²SCAN+rVV10": {"highest_filled": -5.06, "lowest_empty": -3.72}, "HSE06-D3(BJ)": {"highest_filled": -5.2, "lowest_empty": -3.51}}, "dipole_e_Å": 0.03}, {"state": "the arriving gas", "is": "a molecule of NH₃", "lengths_Å": {"N73–H74": 1.01}, "stiff_vibrations_per_cm": [1670, 1671, 3473, 3592, 3595], "bonded_neighbours_Å": {"N73": "H74 1.01, H75 1.01, H76 1.01", "H74": "N73 1.01"}, "bader_charges_e": {"N73": -1.05, "H74": 0.35}, "homo_lumo_gap_eV": {"r²SCAN+rVV10": 6.23, "HSE06-D3(BJ)": 6.76}}, {"state": "the path's start", "is": "a minimum", "energy_eV": -1.22, "lengths_Å": {"N73–Ga8": 2.12, "H74–Sb4": 3.78, "N73–H74": 1.02}, "stiff_vibrations_per_cm": [1632, 1641, 3364, 3446, 3536], "bonded_neighbours_Å": {"Sb4": "Ga7 2.62, Ga16 2.65, Ga8 2.66", "Ga8": "N73 2.12, Sb20 2.63, Sb4 2.66, Sb5 2.66", "N73": "H74 1.02, H76 1.02, H75 1.02, Ga8 2.12", "H74": "N73 1.02"}, "bader_charges_e": {"Sb4": -0.35, "Ga8": 0.55, "N73": -1.14, "H74": 0.41, "sum over the atoms from the gas": 0.09}, "gap_eV": {"r²SCAN+rVV10": 1.37, "HSE06-D3(BJ)": 1.72}, "dipole_e_Å": 0.39}, {"state": "the saddle", "is": "a saddle", "energy_eV": 0.91, "lengths_Å": {"N73–Ga8": 1.9, "H74–Sb4": 1.89, "N73–H74": 1.59}, "angles_deg": {"H74–N73–Ga8": 75, "N73–H74–Sb4": 170}, "imaginary_wavenumber_per_cm": 906, "stiff_vibrations_per_cm": [1532, 3465, 3594], "bonded_neighbours_Å": {"Sb4": "H74 1.89, Ga7 2.60, Ga16 2.65", "Ga8": "N73 1.90, Sb5 2.58, Sb20 2.59", "N73": "H76 1.01, H75 1.01, Ga8 1.90", "H74": "Sb4 1.89"}, "bader_charges_e": {"Sb4": -0.21, "Ga8": 0.76, "N73": -1.25, "H74": -0.01, "sum over the atoms from the gas": -0.48}, "gap_eV": {"r²SCAN+rVV10": 1.36, "HSE06-D3(BJ)": 1.73}, "dipole_e_Å": 0.16, "other_bonds_since_the_reactants": "Sb4–Ga8 parted"}, {"state": "the path's end", "is": "a minimum", "energy_eV": 0.26, "lengths_Å": {"N73–Ga8": 1.83, "H74–Sb4": 1.75, "N73–H74": 3.03}, "stiff_vibrations_per_cm": [1547, 1710, 3512, 3622], "bonded_neighbours_Å": {"Sb4": "H74 1.75, Ga7 2.62, Ga16 2.67", "Ga8": "N73 1.83, H74 1.98, Sb5 2.60, Sb20 2.61", "N73": "H76 1.01, H75 1.01, Ga8 1.83", "H74": "Sb4 1.75, Ga8 1.98"}, "bader_charges_e": {"Sb4": 0.1, "Ga8": 0.85, "N73": -1.29, "H74": -0.37, "sum over the atoms from the gas": -0.91}, "gap_eV": {"r²SCAN+rVV10": 1.39, "HSE06-D3(BJ)": 1.74}, "dipole_e_Å": 0.11, "other_bonds_since_the_reactants": "Ga8–H74 formed, and Sb4–Ga8 parted"}]}, "structures": {"about": "Positions in Å of the reacting groups and the atoms that hold them, with the vacuum along +z. The slab is periodic in its plane, so two bonded atoms may be printed a cell apart. The minima and saddles are r²SCAN+rVV10's.", "the path's start": "Sb4 2.18 4.30 16.29; Sb5 6.46 4.30 16.29; Ga7 0.01 5.56 15.54; Ga8 4.32 5.80 15.79; Ga16 2.16 3.03 13.96; Sb20 4.32 7.53 13.81; N73 4.31 7.18 17.39; H74 4.28 6.73 18.30; H75 3.51 7.81 17.32; H76 5.14 7.77 17.36", "the saddle": "Sb4 1.98 4.13 16.40; Sb5 6.47 4.23 16.30; Ga7 -0.09 5.48 15.58; Ga8 4.78 6.11 15.83; Ga16 2.19 3.08 13.98; Sb20 4.31 7.58 13.75; N73 3.91 6.86 17.34; H74 2.94 5.70 16.82; H75 3.50 7.79 17.28; H76 4.24 6.67 18.27", "the path's end": "Sb4 2.05 4.23 16.24; Sb5 6.48 4.25 16.31; Ga7 -0.11 5.53 15.51; Ga8 4.84 6.24 16.00; Ga16 2.10 2.96 13.90; Sb20 4.37 7.59 13.81; N73 4.56 7.26 17.49; H74 3.09 5.46 15.55; H75 3.83 7.96 17.50; H76 4.65 6.83 18.41"}, "run_times": ["relaxations with the learned potential PET-MAD and D3(BJ) (72 atoms): 19 s on 8 vCPUs (AMD EPYC).", "search for the step's paths with the learned potential PET-MAD and D3(BJ) (76 atoms): 1,927 s on 16 vCPUs (AMD EPYC).", "r²SCAN+rVV10 relaxation in our DFT code, with the learned potential PET-MAD choosing the steps, 5 runs (72 to 76 atoms): 76 to 209 s each on 16 vCPUs (AMD EPYC, Intel Xeon).", "r²SCAN+rVV10 single point in our DFT code, with a search for lower electronic states, 8 runs (72 to 76 atoms): 120 to 394 s each on 16 vCPUs (AMD EPYC, Intel Xeon Platinum 8259CL).", "r²SCAN+rVV10 relaxation of a molecule in our DFT code, with the learned potential PET-MAD choosing the steps (4 atoms): 12 s on 8 vCPUs (AMD EPYC).", "r²SCAN+rVV10 single point of a molecule in our DFT code, with a search for lower electronic states (4 atoms): 13 s on 8 vCPUs (AMD EPYC).", "r²SCAN+rVV10 search for saddles and their ends in our DFT code, with the learned potential PET-MAD choosing the steps (76 atoms): 758 s on 16 vCPUs (AMD EPYC).", "search for the lowest product with the learned potential PET-MAD and D3(BJ) (76 atoms): 191 s on 16 vCPUs (Intel Xeon).", "rev-vdW-DF2 single point in our DFT code, with a search for lower electronic states, 2 runs (72 to 76 atoms): 165 to 244 s each on 16 vCPUs (Intel Xeon).", "RPBE single point in our DFT code, with a search for lower electronic states, 2 runs (72 to 76 atoms): 97 to 160 s each on 16 vCPUs (AMD EPYC, Intel Xeon 6975P-C).", "HSE06-D3(BJ) single point in our DFT code, with a search for lower electronic states, 2 runs (72 to 76 atoms): 25 to 32 s each on one H100.", "ωB97M-V single point in our DFT code, with a search for lower electronic states, 2 runs (72 to 76 atoms): 73 s each on one H100.", "rev-vdW-DF2 single point of a molecule in our DFT code, with a search for lower electronic states (4 atoms): 10 s on 8 vCPUs (AMD EPYC).", "RPBE single point of a molecule in our DFT code, with a search for lower electronic states (4 atoms): 6 s on 8 vCPUs (AMD EPYC).", "HSE06-D3(BJ) single point of a molecule in our DFT code, with a search for lower electronic states (4 atoms): 11 s on 8 vCPUs (AMD EPYC).", "ωB97M-V single point of a molecule in our DFT code, with a search for lower electronic states (4 atoms): 32 s on 8 vCPUs (AMD EPYC).", "rev-vdW-DF2 single points on 3 structures in our DFT code, with a search for lower electronic states (76 atoms): 343 s on 16 vCPUs (AMD EPYC).", "RPBE single points on 3 structures in our DFT code, with a search for lower electronic states (76 atoms): 252 s on 16 vCPUs (AMD EPYC).", "HSE06-D3(BJ) single points on 3 structures in our DFT code, with a search for lower electronic states (76 atoms): 83 s on one H100.", "ωB97M-V single points on 3 structures in our DFT code, with a search for lower electronic states (76 atoms): 218 s on one H100.", "r²SCAN+rVV10 force constants by finite differences in our DFT code, 4 runs (72 to 76 atoms): 933 to 2,269 s each on 16 vCPUs (AMD EPYC, AMD EPYC 9755, Intel Xeon).", "r²SCAN+rVV10 force constants by finite differences in our DFT code (4 atoms): 40 s on 8 vCPUs (AMD EPYC)."]}